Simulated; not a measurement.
{"formula": "Mg2C3", "space_group": "Pnnm", "property": "point defect", "of": {"defect": "Al on C's site", "site": ["C", "2a", 0, 0, 0]}, "method": {"name": "HSE06 supercell at one k-point, with the atoms held where r²SCAN left them after a search in PBEsol, and corrected for its size", "program": "VASP 6.6.1, with our DFT code for the band gap and the permittivities, and pydefect 0.10.1 for the correction", "known_error": "Only two deep acceptors' levels were checked, which were 0.06 and 0.13 eV deeper than measured."}, "notes": ["The remaining notes are on the crystal's structure and ground state.", "The gap in r²SCAN is typically 20 to 30% too narrow, by our tests."], "caution": "Some of these results are doubtful; see the notes after them.", "values": {"host_band_gap_eV": 2.42, "stable_charges": null, "transition_levels": [{"charges": "+3/+2", "above_valence_band_eV": null, "below_conduction_band_eV": null}, {"charges": "+2/-1", "above_valence_band_eV": null, "below_conduction_band_eV": null}]}, "structure": {"cell": {"a": 5.264, "b": 6.401, "c": 3.718}, "sites": [["Mg", "4g", 0.3917, 0.2089, 0], ["C", "2a", 0, 0, 0], ["C", "4g", 0.207, 0.8827, 0]], "relaxed_in": "r²SCAN", "starting_structure": "a calculated one from the Materials Project"}, "ground_state": {"method": "r²SCAN", "program": "our DFT code", "energy_above_hull_meV_per_atom": 59, "magnetic_order": "none"}, "notes_on_the_results": {"notes": ["Charges from +3 to −1 were calculated, in a supercell of 80 atoms whose images lie 10.5 Å apart. There, at one mean-value k-point, away from Γ, VASP relaxed 17 defect structures with PBEsol, and then, with r²SCAN, the best at each charge that the defect held. A relaxation stops, often at its first step in the second functional, once it is predicted to gain under 4 meV more in the first or 8 meV in the second, and that gain is counted. One that runs out of steps may have up to 50 meV left. The size correction (after Kumagai and Oba) uses a static permittivity of 6.7 to 14.2 by axis. Of two sites it is on the one that is lowest at a charge of −1, by 0.83 eV in PBEsol. Its other charges were started only there, and on another site its levels may differ.", "VASP then ran HSE06 on four of the defect's structures and on the perfect cell, with the atoms held. Those are the states that were stable in r²SCAN or might become so, and the hybrid hasn't tested any other charge. The valence-band top is the perfect cell's highest level, moved by r²SCAN's step from its k-point to the true top, and the gap of 2.4 eV is HSE06's by our DFT code.", "As the Fermi level rises through the gap, the defect's charge seems to go from +3 to +2, then −1. (+3/+2) isn't settled, and came out 0.42 eV above the valence-band top and 2.00 eV below the conduction-band bottom. (+2/−1) isn't settled: at a charge of 0, the search for a trapped hole found only one that has at most a quarter of its orbital on any one atom, and whose depth this method can't give. Such a carrier can still be a small polaron that one atom shares with its neighbours. By r²SCAN or r²SCAN+rVV10, with the self-interaction taken out, most that we examined had over two thirds of their orbital on seven atoms. Whatever that state's energy, the charges +1 and −1 cross 0.87 eV above the valence-band top and 1.55 eV below the conduction-band bottom, so the acceptor level is at least that deep. The charge of +2 may not be stable at all, since the state at a charge of 0 may lie lower.", "Counting from the valence-band top, the study from r²SCAN's energies, in the same gap, has (+3/+2) at 0.38 eV; (+2/−1) unsettled at 0.84 eV.", "At a charge of −1, it has 2 C at 1.79 Å, where C had 2 C at 1.32 Å. At a charge of +2, with one unpaired electron and 72% of the atoms' spin on two C, it has 5 C at 1.96 to 2.38 Å, where C had 2 C at 1.32 Å, and lies 2.2 Å off the site, and one C atom has moved 1.0 Å towards the defect's site. At a charge of +3, it has 4 C at 1.97 to 2.04 Å, where C had 2 C at 1.32 Å, and lies 2.3 Å off the site, and one C atom has moved 1.2 Å towards the defect's site.", "These further numbers aren't settled. By HSE06's own states, at +3, +2, +1 and −1, (+2/−1) lies 0.88 eV above the valence-band top.", "At a charge of +2 and +3 it has moved so far that it is really an interstitial beside a vacancy. Only the nearest neighbours are listed, so longer bonds may be left out.", "HSE06 often makes so wide a gap too narrow, by a few tenths of an eV or, in the widest, by over 2 eV, so levels may lie further from one edge or both than is given, and one just inside the true gap may be missed."]}, "run_times": {"this_property": ["Our DFT code, r²SCAN single point (10 atoms, 72 k-points): 3 s on 4 vCPUs (AMD EPYC 9R45).", "Our DFT code, HSE06 single point with band energies (10 atoms, 90 k-points, bands at 3 k-points): 19 s on 16 vCPUs (AMD EPYC).", "Our DFT code, r²SCAN single point with band energies (10 atoms, 192 k-points, bands at 4 k-points): 8 s on 4 vCPUs (Intel Xeon Platinum 8259CL).", "Our DFT code, r²SCAN DFPT Γ-point phonons, permittivity and Born charges with their ground state (10 atoms, 120 k-points, further k-points of its own for the field's response): 36 s on 4 vCPUs (AMD EPYC).", "pydefect, finite-size charge corrections, 31 runs: 2 to 4 s each on 4 vCPUs (AMD EPYC), summing to 76 s.", "Its runs, timed or not, include those on the perfect crystal, and the semilocal search for the defect's structures."]}}